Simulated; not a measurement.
{"material": "amorphous Hf₀.₉Er₀.₁O₁.₉₅ on 4H-SiC", "family": "amorphous insulators on GaN and silicon carbide", "design": {"channel": "4H-SiC", "host": "Hf", "guest": "Er", "share": 0.1, "nitrogen": 0}, "what": "one cell of amorphous Hf₀.₉Er₀.₁O₁.₉₅", "formula": "Er4Hf31O68", "method": "Quenched from the melt with the learned potential PET-MAD, which also gave the vibrations, and relaxed with its cell in r²SCAN (our DFT code). The gap with vibrations is from one snapshot, so its difference from the gap at rest is noisy. A gap is at Γ. It passes over one filled level for every 20 anions, and up to as many empty ones that are spread over fewer than ten atoms. The optical permittivity is from r²SCAN in VASP.", "check_against_measurements": {"summary": "Barriers for holes were compared with 18 photoemission values from three groups, mostly of simple oxides on GaN. A change of insulator within one group's values was 0.63 eV off, against 1.03 eV for predicting no change, but among the metal oxides alone it was hardly better than predicting no change. Barriers for electrons failed the same check (1.6 eV off, no better than no change), and oxynitrides, the interface's own dipole and the other properties are unchecked.", "properties": {"barrier for holes": {"bar": "missed, with an error in a change of 0.63 eV, where 0.5 was allowed and predicting no change gives 1.03", "least_change_taken_as_resolved": "0.65 eV"}}, "failed": {"barrier for electrons": "an error in a change of 1.63 eV, against a bar of 0.50 and 1.60 for predicting no change"}}, "known_limit": "Against 12 measured cases on GaN and SiC, ten of this method's conduction edges were within about 0.8 eV, as often high as low. MgO's was about 3 eV too low, and that of an oxide of Al and Ti 1.5 eV too high. So a change in the barrier for electrons between insulators was no better than predicting none. Where our DFT code holds a lanthanide's 4f shell in the core, it uses pslibrary's PAW files with an added f projector. That projector was set by agreement with VASP, so a repeat in VASP isn't wholly independent.", "caveats": ["The learned potential treated Er as Y. DFT has Er with its 4f shell in the core, so the edges leave out any 4f levels.", "By our own rule, a cell is partly crystallised if its cations' strongest Bragg peak is over half a perfect crystal's. Glassy ones have 0.15 to 0.4 of it, and some lie between.", "The hybrid's gaps of these glasses can miss those of real films by about 2 eV either way. Silica's is 9.9 eV against a measured 8.9 (Afanas'ev and Stesmans, 2000), and MgO's barriers on GaN are 2.3 eV for holes and 0.1 for electrons, against a measured 1.2 and 2.8 (Supardan and colleagues, 2019)."], "quench_ps": 13.8, "partly_crystallised": false, "density_g_cm3": 9.305, "optical_permittivity_zz": 4.161, "gap_ev": {"r2scan": 4.824, "hse06": 5.896, "dielectric_dependent_pbe0": 6.559, "dielectric_dependent_pbe0_with_vibrations": 6.083}, "cations": {"Er": {"anions_around": 7.25, "median_bond_angstrom": 2.276}, "Hf": {"anions_around": 6.645, "median_bond_angstrom": 2.112}}, "largest_force_left_ev_angstrom": 0.179, "structure_from_learned_potential": {"lattice_angstrom": [[10.96, 0.0, 0.0], [0.0, 10.96, 0.0], [0.0, 0.0, 10.96]], "sites_fractional": [["O", 0.8493, 0.1239, 0.0601], ["O", 0.1012, 0.594, 0.8499], ["O", 0.1546, 0.974, 0.057], ["Hf", 0.6669, 0.3423, 0.1877], ["O", 0.9722, 0.5478, 0.6109], ["O", 0.4951, 0.5223, 0.8487], ["Hf", 0.4421, 0.1378, 0.5248], ["O", 0.8145, 0.0446, 0.3577], ["O", 0.4806, 0.3304, 0.2029], ["Hf", 0.1337, 0.4979, 0.6964], ["O", 0.4034, 0.9181, 0.9204], ["O", 0.3169, 0.436, 0.0391], ["O", 0.0306, 0.9614, 0.5183], ["Er", 0.4161, 0.803, 0.0924], ["O", 0.863, 0.0177, 0.8296], ["Hf", 0.1777, 0.5766, 0.0243], ["O", 0.6421, 0.9271, 0.0609], ["Hf", 0.1654, 0.1984, 0.7193], ["O", 0.2802, 0.1175, 0.8695], ["Hf", 0.7245, 0.1424, 0.7389], ["Hf", 0.6811, 0.6982, 0.6021], ["O", 0.5966, 0.8164, 0.4805], ["Hf", 0.6232, 0.4006, 0.5103], ["O", 0.3698, 0.9696, 0.5448], ["O", 0.5394, 0.2402, 0.8026], ["Hf", 0.4193, 0.8703, 0.384], ["O", 0.5715, 0.7624, 0.7359], ["O", 0.6919, 0.4418, 0.3456], ["O", 0.3372, 0.217, 0.6502], ["O", 0.6031, 0.0735, 0.6006], ["Hf", 0.2148, 0.2771, 0.0017], ["O", 0.2914, 0.6426, 0.1552], ["Hf", 0.203, 0.8848, 0.5599], ["O", 0.8274, 0.2699, 0.8193], ["Hf", 0.4665, 0.0906, 0.8941], ["O", 0.0876, 0.4061, 0.0304], ["O", 0.2504, 0.2008, 0.161], ["Hf", 0.9604, 0.1306, 0.4567], ["Er", 0.9032, 0.3193, 0.9994], ["O", 0.838, 0.0649, 0.6047], ["Er", 0.664, 0.5512, 0.9586], ["Hf", 0.6714, 0.8436, 0.8988], ["Hf", 0.1975, 0.034, 0.2327], ["Hf", 0.9445, 0.9202, 0.6897], ["O", 0.8171, 0.7739, 0.7657], ["Hf", 0.9058, 0.74, 0.1857], ["O", 0.8172, 0.5832, 0.2144], ["O", 0.0615, 0.184, 0.9328], ["Hf", 0.4062, 0.5002, 0.1881], ["Hf", 0.4082, 0.7012, 0.8083], ["Hf", 0.6976, 0.9739, 0.4802], ["Hf", 0.8546, 0.4083, 0.6972], ["O", 0.0305, 0.858, 0.8728], ["O", 0.0654, 0.1341, 0.3086], ["O", 0.33, 0.156, 0.3715], ["O", 0.2089, 0.4556, 0.5367], ["O", 0.5826, 0.5467, 0.1574], ["O", 0.2254, 0.9094, 0.3692], ["O", 0.0367, 0.3443, 0.7209], ["O", 0.7464, 0.8116, 0.264], ["O", 0.8562, 0.5131, 0.8605], ["O", 0.0086, 0.7269, 0.3339], ["O", 0.0712, 0.4487, 0.3019], ["O", 0.2792, 0.7272, 0.9431], ["O", 0.5435, 0.0168, 0.3708], ["O", 0.8218, 0.8328, 0.5516], ["Hf", 0.659, 0.6501, 0.3103], ["O", 0.6259, 0.0117, 0.8322], ["O", 0.3183, 0.7366, 0.4905], ["O", 0.7025, 0.3716, 0.0167], ["O", 0.4905, 0.7374, 0.2729], ["O", 0.3816, 0.9668, 0.2097], ["O", 0.557, 0.5906, 0.4774], ["O", 0.8562, 0.3297, 0.2008], ["O", 0.0207, 0.6682, 0.0568], ["O", 0.7234, 0.295, 0.6206], ["O", 0.7913, 0.7231, 0.994], ["O", 0.4618, 0.1513, 0.0515], ["O", 0.3462, 0.468, 0.3532], ["O", 0.9171, 0.9158, 0.1228], ["O", 0.1151, 0.1948, 0.5447], ["Hf", 0.7583, 0.0076, 0.1762], ["Hf", 0.3626, 0.5609, 0.5105], ["O", 0.5425, 0.7229, 0.9589], ["O", 0.0635, 0.77, 0.6343], ["O", 0.3172, 0.5771, 0.702], ["O", 0.709, 0.5235, 0.6563], ["Hf", 0.8999, 0.4416, 0.3312], ["O", 0.5459, 0.257, 0.4298], ["Hf", 0.4244, 0.3777, 0.7658], ["Hf", 0.9763, 0.0215, 0.9797], ["Hf", 0.9533, 0.7056, 0.4994], ["Er", 0.1892, 0.3184, 0.3853], ["O", 0.2455, 0.3571, 0.8159], ["O", 0.9078, 0.3129, 0.464], ["O", 0.2897, 0.8284, 0.7265], ["O", 0.7958, 0.6231, 0.4516], ["Hf", 0.2215, 0.9188, 0.8717], ["O", 0.1263, 0.0096, 0.7246], ["O", 0.4623, 0.4186, 0.5972], ["Hf", 0.9387, 0.6831, 0.8827], ["Hf", 0.4649, 0.148, 0.2357], ["O", 0.6506, 0.1602, 0.2051]]}, "structure_after_r2scan": {"lattice_angstrom": [[10.845, 0.163, -0.254], [0.163, 10.808, -0.054], [-0.254, -0.054, 11.107]], "sites_fractional": [["O", 0.8455, 0.1394, 0.0551], ["O", 0.1049, 0.5814, 0.8558], ["O", 0.1526, 0.9665, 0.0494], ["Hf", 0.6654, 0.3455, 0.1807], ["O", 0.9494, 0.593, 0.6619], ["O", 0.5057, 0.5197, 0.8555], ["Hf", 0.443, 0.1249, 0.5352], ["O", 0.8122, 0.0537, 0.3502], ["O", 0.4811, 0.3444, 0.226], ["Hf", 0.1278, 0.5185, 0.6867], ["O", 0.3978, 0.9236, 0.9272], ["O", 0.3242, 0.4454, 0.0663], ["O", 0.0556, 0.8677, 0.5684], ["Er", 0.4075, 0.8051, 0.0852], ["O", 0.8353, 0.0115, 0.8333], ["Hf", 0.1857, 0.5789, 0.0292], ["O", 0.6275, 0.9688, 0.0309], ["Hf", 0.1679, 0.2062, 0.7227], ["O", 0.2823, 0.1105, 0.8601], ["Hf", 0.7151, 0.1468, 0.7394], ["Hf", 0.7079, 0.7055, 0.6097], ["O", 0.6128, 0.795, 0.4636], ["Hf", 0.6148, 0.3955, 0.4999], ["O", 0.3866, 0.952, 0.5433], ["O", 0.5473, 0.2393, 0.8075], ["Hf", 0.4297, 0.868, 0.373], ["O", 0.5734, 0.7546, 0.7303], ["O", 0.7089, 0.4191, 0.352], ["O", 0.3454, 0.2109, 0.6581], ["O", 0.622, 0.068, 0.5881], ["Hf", 0.2313, 0.2816, 0.0206], ["O", 0.2873, 0.6604, 0.1648], ["Hf", 0.238, 0.8369, 0.5508], ["O", 0.8301, 0.2684, 0.8231], ["Hf", 0.471, 0.0907, 0.912], ["O", 0.0951, 0.4151, 0.0521], ["O", 0.2411, 0.1999, 0.1865], ["Hf", 0.9557, 0.136, 0.4553], ["Er", 0.9076, 0.3319, 0.0051], ["O", 0.8576, 0.0666, 0.599], ["Er", 0.6645, 0.5611, 0.9795], ["Hf", 0.6674, 0.852, 0.8834], ["Hf", 0.1933, 0.0205, 0.2292], ["Hf", 0.9362, 0.9202, 0.6964], ["O", 0.8088, 0.7796, 0.7609], ["Hf", 0.9014, 0.7539, 0.1692], ["O", 0.8121, 0.5969, 0.207], ["O", 0.0655, 0.197, 0.9639], ["Hf", 0.4074, 0.5202, 0.2263], ["Hf", 0.4154, 0.6925, 0.8103], ["Hf", 0.7082, 0.968, 0.4646], ["Hf", 0.849, 0.4127, 0.7131], ["O", 0.0298, 0.8426, 0.8551], ["O", 0.0634, 0.1101, 0.318], ["O", 0.3243, 0.1498, 0.3874], ["O", 0.212, 0.4058, 0.5628], ["O", 0.5864, 0.5426, 0.1617], ["O", 0.2358, 0.8951, 0.3645], ["O", 0.0312, 0.3554, 0.7118], ["O", 0.7335, 0.831, 0.2415], ["O", 0.8442, 0.51, 0.8749], ["O", 0.9888, 0.7899, 0.3226], ["O", 0.0348, 0.5472, 0.3828], ["O", 0.288, 0.7194, 0.9394], ["O", 0.5455, 0.0136, 0.3676], ["O", 0.8305, 0.8351, 0.5485], ["Hf", 0.6614, 0.6636, 0.3057], ["O", 0.6015, 0.0093, 0.8046], ["O", 0.3674, 0.7214, 0.4805], ["O", 0.6981, 0.3715, 0.0142], ["O", 0.4929, 0.7409, 0.2548], ["O", 0.3796, 0.972, 0.2045], ["O", 0.5141, 0.5441, 0.4026], ["O", 0.8641, 0.3477, 0.1931], ["O", 0.0201, 0.6714, 0.0535], ["O", 0.7353, 0.2939, 0.6127], ["O", 0.7914, 0.7332, 0.9847], ["O", 0.4226, 0.1874, 0.0526], ["O", 0.2892, 0.4568, 0.3488], ["O", 0.9107, 0.9261, 0.1013], ["O", 0.1159, 0.1573, 0.5535], ["Hf", 0.7528, 0.0193, 0.1612], ["Hf", 0.3376, 0.5399, 0.506], ["O", 0.545, 0.7335, 0.9591], ["O", 0.1621, 0.6547, 0.5535], ["O", 0.3192, 0.5646, 0.711], ["O", 0.703, 0.5248, 0.6335], ["Hf", 0.8878, 0.4599, 0.332], ["O", 0.5345, 0.2475, 0.4348], ["Hf", 0.4223, 0.3807, 0.765], ["Hf", 0.9706, 0.0379, 0.9685], ["Hf", 0.982, 0.7007, 0.4735], ["Er", 0.1763, 0.2957, 0.399], ["O", 0.2557, 0.3502, 0.835], ["O", 0.9562, 0.3141, 0.4342], ["O", 0.2847, 0.8286, 0.7285], ["O", 0.8023, 0.6251, 0.4419], ["Hf", 0.2149, 0.9259, 0.8704], ["O", 0.0806, 0.0406, 0.7706], ["O", 0.465, 0.4257, 0.5989], ["Hf", 0.9395, 0.6757, 0.8766], ["Hf", 0.4502, 0.1645, 0.2464], ["O", 0.6354, 0.1638, 0.1981]]}, "run_times": ["r²SCAN and HSE06 on the channel's crystal in our DFT code (8 atoms): 8 s on 16 vCPUs (Intel Xeon).", "melt, quench and vibrations of the glass with PET-MAD, 6 runs (103 atoms): 1,896 to 2,025 s each on 4 vCPUs (AMD EPYC).", "r²SCAN relaxation of the glass in our DFT code, 6 runs (103 atoms): 362 to 1,810 s each on 16 vCPUs (Intel Xeon).", "levels of the glass in our DFT code, once with HSE06 and twice with dielectric-dependent PBE0, 6 runs (103 atoms): 726 to 2,652 s each on 16 vCPUs (Intel Xeon).", "melt and quench of the insulator on the channel with PET-MAD, 10 runs (283 atoms): 1,172 to 6,024 s each on 16 vCPUs (AMD EPYC).", "r²SCAN relaxation of the stack in our DFT code, 10 runs (379 atoms): 247 to 1,017 s each on 16 vCPUs (Intel Xeon)."]}